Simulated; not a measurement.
{"formula": "Y2VPd9", "space_group": "P4/mmm", "property": "electric field gradients and quadrupole couplings", "method": {"name": "r²SCAN", "program": "dft", "known_error": "In our tests on 74 crystals, none a known magnet or with a U, 83 quadrupole couplings lay typically 10% from the measured ones, but small ones can be far off, and in four salts with nearly degenerate d orbitals Fe's Mössbauer splittings were mostly 1.6 to 3 times too large."}, "notes": ["The gradients are those of the magnetic state, whose order, uneven filling of the orbitals or slight distortion can give a site a gradient or an asymmetry that the structure's symmetry forbids.", "The remaining notes are on the crystal's structure and ground state.", "r²SCAN can give a metal moments that are too large, or that the real one lacks, and can choose the wrong order."], "caution": "Some of these results are doubtful; see the notes after them.", "structure": {"cell": {"a": 4.024, "c": 12.055}, "sites": [["Y", "2g", 0, 0, 0.3285], ["V", "1a", 0, 0, 0], ["Pd", "1c", 0.5, 0.5, 0], ["Pd", "2e", 0, 0.5, 0.5], ["Pd", "2h", 0.5, 0.5, 0.3256], ["Pd", "4i", 0, 0.5, 0.1509]], "relaxed_in": "r²SCAN", "starting_structure": "a guess, made by putting other elements into a known structure and scaling its cell"}, "values": {"sites": null}, "ground_state": {"method": "r²SCAN", "program": "dft", "energy_above_hull_meV_per_atom": 9, "magnetic_order": "antiferromagnetic"}, "notes_on_the_results": {"notes": ["The gradients are for atoms at rest. Vzz is the tensor's principal value of largest size, in 10²¹ V/m², and η its asymmetry. C_Q is the size of eQVzz/h, for ⁵¹V, which has spin 7/2 and Q = −52 mb (Stone, IAEA, INDC(NDS)-0833, 2021). A site's number counts its element's sites in the structure's order. None is given as a value, since a gradient at V didn't settle.", "The gradient at V didn't settle, since its Vzz of about −1.16 changes by 0.30 on a coarser mesh of k-points.", "Vzz at other sites: Y +0.26, Pd1 −7.25, Pd2 −10.8, Pd3 −11.4, Pd4 −8.46.", "At another element's site that isn't called unsure, a coarser mesh of k-points may change the gradient by up to a quarter, or by 0.04 × 10²¹ V/m² where it is small."]}, "run_times": {"this_property": ["r²SCAN single point with electric field gradients, 2 runs (24 atoms, spin-polarised): 57 s (243 k-points) and 2.6 min (512 k-points) on 16 vCPUs (AMD EPYC)."]}}